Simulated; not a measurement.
{"step": "hfac* + N2H4* → Hhfac* + NH2NH*", "abbreviations": {"Hhfac": "hexafluoroacetylacetone (enol), C5H2O2F6", "hfac": "hexafluoroacetylacetonate, C5HO2F6"}, "face": "Cu(111)", "about": "Part of a network of reactions for the thermal atomic layer deposition of Cu on itself. The slab was cut from the crystal at rev-vdW-DF2's lattice (a = 3.608 Å), and is 6.2 Å thick, with its lowest 50% of atoms held. In rev-vdW-DF2's tests of this slab with Cl, CO and an adatom, a finer k-mesh than the energies' moved an energy of adsorption by up to 0.02 eV (1.4%), a wider cell (where the site was the same) by 0.03 eV (2.2%), and more held layers by 0.04 eV (3.0%), where the percentages are of those energies' mean size.", "method": "Plane-wave PAW DFT in our DFT code. rev-vdW-DF2 made the structures and vibrations, from starts that learned potentials proposed, and r²SCAN+rVV10, optB88-vdW and RPBE are single points on those structures. optB88-vdW is close kin to rev-vdW-DF2, so their agreement shows little, and RPBE has no dispersion, so it binds large fragments too weakly. A star marks what is adsorbed. Each fragment is alone in its cell on a clean face, where a film that grows is crowded and rough. Energies are electronic, with no zero-point energy unless they say so. The slab is Cu100, with its lowest 50 atoms held, in a cell of 1.41 nm² by 25 Å, with a dipole correction. Its k-mesh is 2×2 shifted for structures and 3×3 shifted for energies, which are extrapolated from a Gaussian smearing of 0.2 eV. Each energy had a search for lower electronic states. rev-vdW-DF2's also tested for a magnet, and the other methods have spin only where it found one. Wavenumbers are with the slab held still, so by the reduced mass the stretch of a bond to one of its atoms is too low, by up to about half where that atom is much the lighter. Reactants and products are each at their lowest found, and apart, from runs that aren't among those timed here. Atoms count as bonded within 1.22 times the sum of their covalent radii plus 0.1 Å, and hollows of different stacking aren't told apart.", "search": "The learned potential PET-MAD began 18 scans and 40 guesses with the bonds half made, and refined the lowest, which it also tried at 24 other places. Another learned potential climbed from 32 copies of the lowest tops. DFT tried 4 of the lowest paths, and a lower one may exist. Moves between sites and conformers are taken to be faster than the step. One calculator jumped between all these structures, which is the likely cause of any warning on its trajectory's energy.", "known_errors": ["Against 15 barriers of small molecules on Ru, Rh, Ir and NiAl, derived from measurements (three are those of functionals that match molecular beams, one of them RPBE), the mean absolute error was 0.41 eV (46% of the mean size) in rev-vdW-DF2, 0.50 (55%) in r²SCAN+rVV10, 0.35 (39%) in optB88-vdW and 0.16 (18%) in RPBE. On average rev-vdW-DF2 put the 7 from the gas 0.56 eV (77%) too low, the 5 splittings on the surface 0.29 eV (31%) too low and the 3 recombinations 0.28 eV (22%) too high. In rev-vdW-DF2, 29 differences between them of over 0.2 eV (0.87 on average) were 58% off, and 86% had the right sign. So rev-vdW-DF2 missed our pass mark (0.2 eV and 25%, with differences under 50% off and 85% right in sign). RPBE met it. Trends between faces are barely tested. No measured case had a halogen, a precursor or a large ligand, or was on Mo or a silicide.", "A random 162 steps were searched again on PET-MAD alone, about three times as hard and from another seed. In rev-vdW-DF2 its top was over 0.1 eV lower (about 14% of a typical barrier) in 24, and that much higher in 11. Only 10 of the lower ones were converged saddles that lead to the products, and those were at most 0.5 eV lower.", "As a test of the program alone, VASP made r²SCAN+rVV10 single points on the same structures for 1099 steps of smaller fragments without spin. Its barriers differed from our DFT code's by a mean 0.004 eV (0.6% of their mean size), and by at most 0.03."], "outcome": "The top is a saddle that was converged on DFT's forces, with a negative curvature along its mode. DFT relaxations from its two sides gave the structures before and after it. Those could stop at 0.05 eV/Å, so either may be a shelf and no true minimum.", "top_above_the_reactants_eV": {"rev-vdW-DF2": 0.37, "r²SCAN+rVV10": 0.56, "optB88-vdW": 0.39, "RPBE": 0.38, "range": "0.19 eV, 45% of their mean size (0.19 eV without RPBE)"}, "reaction_energy_eV": {"rev-vdW-DF2": 0.16, "r²SCAN+rVV10": 0.35, "optB88-vdW": 0.22, "RPBE": 0.04, "range": "0.31 eV, 161% of their mean size (0.19 eV without RPBE)", "signs": "agree"}, "rates": {"about": "By transition-state theory, at kT/h over the highest in free energy of the top and the two sides, with no tunnelling, diffusion or count of equivalent paths. Where two fragments meet, a constant is per site, and is to be multiplied by both coverages. The adsorbate's atoms vibrate harmonically on a rigid slab, with imaginary modes and those under 50 cm⁻¹ raised to that, which understates the entropy of what is loosely bound.", "°C": [200, 300, 400], "forward": {"rev-vdW-DF2_zero_point_change_to_the_top_eV": -0.05, "rev-vdW-DF2_prefactor_over_the_top_at_300_°C_per_s": "3.2e+11", "log10_rate_constant_per_s": {"rev-vdW-DF2": [8.2, 8.7, 9.1], "r²SCAN+rVV10": [6.1, 7.0, 7.6], "optB88-vdW": [7.9, 8.5, 8.9], "RPBE": [8.0, 8.6, 9.0], "range": [2.1, 1.7, 1.5], "range_without_RPBE": [2.1, 1.7, 1.5]}}, "backward": {"rev-vdW-DF2_zero_point_change_to_the_top_eV": -0.06, "rev-vdW-DF2_prefactor_over_the_top_at_300_°C_per_s": "7.5e+12", "log10_rate_constant_per_s": {"rev-vdW-DF2": [11.3, 11.6, 11.9], "r²SCAN+rVV10": [11.2, 11.5, 11.8], "optB88-vdW": [11.7, 11.9, 12.1], "RPBE": [9.9, 10.4, 10.8], "range": [1.8, 1.5, 1.3], "range_without_RPBE": [0.5, 0.4, 0.3]}}}, "in_rev-vdW-DF2": {"apart": {"hfac*": "O to 2 Cu (×2)", "N2H4*": "N to 1 Cu", "NH2NH*": "N to 2 Cu; N to 1 Cu", "Hhfac*": "no bond to the slab"}, "along_the_path": {"before": {"eV_against_the_top_on_the_structures_mesh": -0.88, "parting_N18–H19_Å": 1.04, "forming_O6–H19_Å": 1.96, "bonded": "O to 1 Cu (×2); N to 1 Cu (×2)"}, "top": {"eV_against_the_top_on_the_structures_mesh": 0.0, "parting_N18–H19_Å": 1.67, "forming_O6–H19_Å": 1.05, "bonded": "N to 1 Cu (×2)"}, "after": {"eV_against_the_top_on_the_structures_mesh": -0.34, "parting_N18–H19_Å": 3.42, "forming_O6–H19_Å": 1.03, "bonded": "N to 1 Cu; N to 2 Cu"}}, "at_the_top": {"bonds_to_the_slab_Å": {"N15–Cu(s)": [2.04], "N18–Cu(s)": [2.01]}, "own_bonds_Å": {"O1–C2": 1.24, "C2–C3": 1.43, "C3–C5": 1.37, "C5–O6": 1.3, "C5–C7": 1.53, "C7–F8": 1.35, "C7–F9": 1.35, "C7–F10": 1.35, "C2–C11": 1.56, "C11–F12": 1.34, "C11–F13": 1.36, "C11–F14": 1.36, "N15–N18": 1.46}, "bader_charge_e": -0.53, "bader_charges_e": {"O1": -1.13, "C2": 0.94, "C3": -0.01, "C5": 0.7, "O6": -1.13, "C7": 1.77, "F8": -0.63, "F9": -0.63, "F10": -0.61, "C11": 1.74, "F12": -0.64, "F13": -0.64, "F14": -0.62, "N15": -0.71, "N18": -0.76}, "work_function_eV": {"clean": 5.04, "with_it": 4.69}, "d_band_centre_of_the_bonded_atoms_when_clean_eV": -2.45, "largest_move_of_a_slab_atom_Å": 0.14, "wavenumbers_cm-1": "223i 10 19 29 33 36 39 49 65 86 91 107 177 206 226 238 254 296 305 322 345 370 418 425 484 485 503 545 558 579 641 685 711 735 783 811 877 900 1016 1042 1064 1086 1095 1114 1118 1136 1143 1200 1214 1283 1345 1448 1528 1557 1631 2342 3134 3280 3333 3390", "structure_Å": "O1 0.00 0.00 2.71; C2 -0.32 1.06 3.26; C3 0.55 2.15 3.58; H4 0.11 3.06 3.99; C5 1.92 2.09 3.52; O6 2.73 1.14 3.11; C7 2.74 3.27 4.07; F8 3.74 3.61 3.22; F9 1.98 4.37 4.28; F10 3.31 2.92 5.25; C11 -1.79 1.25 3.71; F12 -2.59 0.29 3.21; F13 -2.29 2.45 3.32; F14 -1.87 1.19 5.06; N15 1.59 -2.13 2.01; H16 1.95 -2.98 2.47; H17 0.85 -1.71 2.59; N18 2.65 -1.15 1.82; H19 2.36 0.29 2.63; H20 3.47 -1.40 2.38; Cu(s) 1.06 -2.44 0.07; Cu(s) 2.47 -0.14 0.09"}}, "notes": ["Whatever has over nine atoms other than H is in a wider cell than the rest. Each energy is taken against its own cell's clean slab."], "notes_on_the_results": {"doubts": ["The minimum just before the top, with the reactants side by side, lies 0.51 eV below them apart, so the barrier from there is that much higher."]}, "run_times": ["a search for a fragment's poses with the learned potential PET-MAD (114 atoms): 952 s on 16 vCPUs (AMD EPYC).", "a search for a step's saddles with the learned potential PET-MAD (120 atoms): 2,825 s on 16 vCPUs (AMD EPYC).", "rev-vdW-DF2 search for a saddle and its ends in our DFT code, with the learned potential PET-MAD choosing the steps, 2 runs (120 atoms): 1,748 to 3,686 s each on 16 vCPUs (AMD EPYC, Intel Xeon).", "rev-vdW-DF2 relaxation of a slab in our DFT code (100 atoms): 52 s on 16 vCPUs (AMD EPYC).", "rev-vdW-DF2 single point on a slab in our DFT code, with a search for lower electronic states, 2 runs (100 atoms): 39 to 812 s each on 16 vCPUs (AMD EPYC, Intel Xeon).", "r²SCAN+rVV10 single point on a slab in our DFT code, with a search for lower electronic states, 2 runs (100 to 120 atoms): 264 to 498 s each on 16 vCPUs (AMD EPYC).", "optB88-vdW single point on a slab in our DFT code, with a search for lower electronic states, 2 runs (100 to 120 atoms): 168 to 194 s each on 16 vCPUs (AMD EPYC, Intel Xeon).", "RPBE single point on a slab in our DFT code, with a search for lower electronic states, 2 runs (100 to 120 atoms): 107 to 118 s each on 16 vCPUs (AMD EPYC, Intel Xeon).", "searches for saddles and their ends with a learned potential, and not DFT (120 atoms): 43 s on one shared H100.", "a run of our DFT code that needed more memory (120 atoms): 881 s on 16 vCPUs (AMD EPYC).", "rev-vdW-DF2 single point on a slab in our DFT code, with a search for lower electronic states (120 atoms): 993 s on 32 vCPUs (Intel Xeon).", "rev-vdW-DF2 force constants of an adsorbate by finite differences in our DFT code, 4 runs (120 atoms): 1,005 to 3,786 s each on 16 vCPUs (AMD EPYC, Intel Xeon)."]}